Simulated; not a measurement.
{"formula": "La8Ir4In", "space_group": "C2/m", "property": "Mössbauer parameters", "of": {"nucleus": "193Ir"}, "method": {"name": "r²SCAN", "program": "dft", "known_error": "These runs use's own PAW data, which differ from the ground state's."}, "notes": ["Spin–orbit coupling is left out, which can move the gradients at and beside Ir and In. In our tests it moved some heavy elements' by next to nothing, and Bi's in Bi₂Se₃ by over half.", "Where the asymmetry is near 1, the signs and Vzz's axis say little."], "structure": {"cell": {"a": 18.594, "b": 4.287, "c": 13.394, "beta": 130.95}, "sites": [["La", "4i", 0.0441, 0, 0.6946], ["La", "4i", 0.3178, 0, 0.3936], ["La", "4i", 0.3171, 0, 0.9559], ["La", "4i", 0.3913, 0, 0.7279], ["Ir", "4i", 0.1692, 0, 0.4539], ["Ir", "4i", 0.3269, 0, 0.1799], ["In", "2a", 0, 0, 0]], "relaxed_in": "r²SCAN", "starting_structure": "a calculated one from the Alexandria database"}, "values": {"sites": {"Ir1": {"isomer_shift_mm_per_s": 2.86, "quadrupole_splitting_mm_per_s": -4.16, "Vzz_1e21_V_per_m2": -27.0, "asymmetry": 0.04, "Vzz_axis": "towards a neighbouring La"}, "Ir2": {"isomer_shift_mm_per_s": 3.72, "quadrupole_splitting_mm_per_s": -2.01, "Vzz_1e21_V_per_m2": -11.5, "asymmetry": 0.93, "Vzz_axis": "along a"}}, "mean_isomer_shift_mm_per_s": 3.29}, "ground_state": {"method": "r²SCAN", "program": "dft", "energy_above_hull_meV_per_atom": 41, "magnetic_order": "none"}, "notes_on_the_results": {"notes": ["The parameters are for atoms at rest. Velocities are for the γ ray of 73 keV. The splitting has the sign of eQVzz, for the ground level's tabulated quadrupole moment Q of +751 mb (Stone, IAEA, INDC(NDS)-0833, 2021). A site's number counts its element's sites in the structure's order.", "By Löwdin's projections in the DFT code, Ir1's d orbitals hold 8.05 electrons, and dxy + dx²−y² − (dxz + dyz)/2 − dz² is +0.01, with z along the axis of Vzz; Ir2's d orbitals hold 8.13 electrons, and dxy + dx²−y² − (dxz + dyz)/2 − dz² is −0.01, with z along the axis of Vzz. These counts move charge from anions to cations, so they compare only between sites with like neighbours, and to about 0.03 electron. A positive imbalance makes Vzz more positive, but uneven p orbitals, which aren't counted, often outweigh it.", "The isomer shift is against Ir metal, from the density at the nucleus by a straight line that is fitted to the measured shifts of 7 sites. So few sites make the known error itself unsure, and five of them are complex ions, which we calculated in salts of our own choice."]}, "run_times": {"this_property": ["r²SCAN single point with electric field gradients (13 atoms, 540 k-points): 50 s on 16 vCPUs (Intel Xeon).", "r²SCAN single point with electric field gradients on a coarser k-mesh as a check (13 atoms, 240 k-points): 2.5 min on 4 vCPUs (Intel Xeon).", "r²SCAN single point (13 atoms, 240 k-points): 44 s on 16 vCPUs (Intel Xeon).", "Together these used 35 vCPU-minutes."]}}